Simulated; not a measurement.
{"formula": "ZnP4", "space_group": "P4_12_12", "property": "Seebeck coefficient against doping and temperature", "of": {"carriers": "electrons"}, "method": {"name": "Boltzmann equation at a constant relaxation time, on HSE06's bands with spin–orbit coupling, as our own script fitted them to its levels and r²SCAN's", "program": "The DFT code and BoltzTraP2 26.3.1", "known_error": "In our only tests with gaps over 1 eV in r²SCAN, on three oxides and TiCoSb, whose gaps reach 2.2 eV, it fell short of all 14 measured coefficients, typically by a third. Our checks add no k-points between the lines that a note describes, so a value can occasionally be off by several times what they show, above all where many bands cross near an edge, as in a supercell."}, "notes": ["Each mass is that of one parabolic band with as many electrons and the same conductivity or Seebeck coefficient.", "The values without an axis are for grains of all orientations side by side.", "While one sign of carrier conducts, the coefficient depends on how the relaxation time changes with energy, and not on its length. The second set of values has scattering in proportion to the density of states, which in doped crystals missed measurements by more, nearly always falling short, and sometimes had the wrong sign.", "Doping only moves the Fermi level in the static crystal's bands, which is crude at 10²¹ per cm³. Phonon drag and polarons are left out, and whether the crystal can be so doped or so heated isn't calculated.", "The remaining notes are on the crystal's structure and ground state.", "The gap in r²SCAN is typically 20 to 30% too narrow, by our tests."], "caution": "Some of these results are doubtful; see the notes after them.", "values": {"net_doping_per_cm3": [1e+18, 1e+19, 1e+20, 1e+21], "seebeck_coefficient_microvolt_per_K": {"300 K": [-612, -415, -225, -77], "600 K": [-708, -510, -315, -139], "900 K": [-758, -562, -365, -177]}, "seebeck_coefficient_with_scattering_by_density_of_states_microvolt_per_K": {"300 K": [-563, -367, -184, -77], "600 K": [-676, -479, -286, -124], "900 K": [-730, -533, -337, -152]}, "seebeck_coefficient_by_axis_microvolt_per_K": {"a": {"300 K": [-623, -425, -236, -82], "600 K": [-719, -520, -324, -143], "900 K": [-765, -569, -371, -179]}, "c": {"300 K": [-580, -382, -187, -36], "600 K": [-659, -461, -265, -112], "900 K": [-713, -524, -328, -161]}}, "conductivity_over_relaxation_time_1e18_per_ohm_m_s": {"300 K": [0.02, 0.19, 1.9, 16], "600 K": [0.018, 0.18, 1.8, 18], "900 K": [0.019, 0.18, 1.8, 19]}, "conductivity_over_relaxation_time_by_axis_1e18_per_ohm_m_s": {"a": {"300 K": [0.022, 0.22, 2.2, 22], "600 K": [0.022, 0.22, 2.2, 24], "900 K": [0.024, 0.24, 2.4, 26]}, "c": {"300 K": [0.014, 0.14, 1.3, 5.7], "600 K": [0.0093, 0.092, 0.88, 6.1], "900 K": [0.0077, 0.077, 0.75, 6.5]}}, "undoped_seebeck_coefficient_microvolt_per_K": {"900 K": 56}, "undoped_seebeck_coefficient_with_scattering_by_density_of_states_microvolt_per_K": {"900 K": -239}, "undoped_seebeck_coefficient_by_axis_microvolt_per_K": {"a": {"900 K": -136}, "c": {"900 K": 562}}, "undoped_conductivity_over_relaxation_time_1e18_per_ohm_m_s": {"900 K": 0.0014}, "undoped_conductivity_over_relaxation_time_by_axis_1e18_per_ohm_m_s": {"a": {"900 K": 0.0015}, "c": {"900 K": 0.0012}}, "undoped_carriers_of_each_sign_per_cm3": {"900 K": 3.7e+16}, "fermi_level_above_the_conduction_band_bottom_eV": {"300 K": [-0.12, -0.06, 0.01, 0.13], "600 K": [-0.3, -0.18, -0.05, 0.12], "900 K": [-0.49, -0.31, -0.13, 0.1]}, "conductivity_mass_in_electron_masses": {"300 K": [1.4, 1.4, 1.5, 1.7], "600 K": [1.6, 1.6, 1.6, 1.6], "900 K": [1.5, 1.5, 1.5, 1.5]}, "seebeck_mass_in_electron_masses": {"300 K": [2.5, 2.5, 2.6, 2.7], "600 K": [2.6, 2.6, 2.7, 2.8], "900 K": [2.6, 2.6, 2.6, 2.6]}, "highest_power_factor_over_relaxation_time_1e10_W_per_m_K2_s": {"300 K": 11, "600 K": 35, "900 K": 60}, "doping_at_that_power_factor_per_cm3": {"300 K": 3e+20, "600 K": 1e+21, "900 K": 1e+21}, "seebeck_coefficient_at_that_power_factor_microvolt_per_K": {"300 K": -144, "600 K": -139, "900 K": -177}, "gap_of_these_bands_eV": 1.55}, "structure": {"cell": {"a": 5.021, "c": 14.531}, "sites": [["Zn", "4a", 0.1969, 0.1969, 0], ["P", "8b", 0.0122, 0.8988, 0.1251], ["P", "8b", 0.0748, 0.6813, 0.799]], "relaxed_in": "r²SCAN", "starting_structure": "a calculated one from the Materials Project"}, "ground_state": {"method": "r²SCAN", "program": "dft", "energy_above_hull_meV_per_atom": null, "magnetic_order": "none"}, "notes_on_the_results": {"notes": ["The bands are r²SCAN's, corrected by a fit to HSE06's own levels at 48 k-points. Near the edges the fit misses a point that is left out of it by about 9 meV, on average.", "The bands have a gap of 1.55 eV, against a gap of 1.14 eV in r²SCAN with spin–orbit coupling.", "The sums count the calculated bands' states within 1.2 eV of the band edges, with BoltzTraP2's limit on the Fermi function's argument (fd._FD_XMAX) set to 60. For the second set, our script finds the mean squared velocity at each energy in bins of 0.005 meV, on up to eight randomly shifted k-meshes.", "BoltzTraP2 interpolated the bands from 942 k-points that symmetry leaves distinct, and misses further points near the edges by about 1 meV. The crystal's lattice planes lie up to 14.5 Å apart, so each k-point near a band edge was put on a line of 16 across the zone, at right angles to those planes. As a check, the sums were repeated with lines of half as many, and with a Fourier series that is smoother from one line to the next, each time with other random shifts. That changes the given tables of Seebeck coefficients and conductivities by 4% or less, with a coefficient's size taken as at least 86 μV/K and at most 500.", "The undoped values hang on the gap, and the coefficient above all on the assumption that electrons and holes have the same relaxation time. At 900 K the two sets disagree even in its sign, so the bands alone don't settle it. At 900 K they hold only for a perfect crystal, since a real one's defects can outnumber so few carriers. At 300 and 600 K so few carriers cross the gap that they aren't given.", "The highest power factor is sought among the dopings of 10¹⁷ to 10²¹ per cm³ that give the coefficient the carriers' own sign, and leave the Fermi level within 0.5 eV of the gap. At 600 and 900 K it is still rising at one of those limits."]}, "run_times": {"this_property": ["r²SCAN+SOC single point with band energies, 16 runs (20 atoms, 32 k-points): from 20 s (bands at 4 k-points) to 2.9 min (bands at 99 k-points) on 16 vCPUs, summing to 25 min.", "Gaussian-process model of a hybrid's correction to the bands, 4 runs: 2 to 4 s each on 4 vCPUs (Intel Xeon), summing to 12 s.", "HSE06+SOC single point with band energies, 3 runs (20 atoms, 16 k-points, light settings): from 3.6 min (bands at 12 k-points) to 5.1 min (bands at 18 k-points) on 32 vCPUs (AMD EPYC), summing to 12 min.", "BoltzTraP2, band interpolation and Boltzmann transport, 3 runs (20 atoms, 36 bands): from 44 s to 56 s (both of those: 942 irreducible k-points) on 4 vCPUs (AMD EPYC), summing to 2.5 min.", "Together these used 13 vCPU-hours."]}}